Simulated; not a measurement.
{"film": "amorphous InGaZnO₄ (cooled at 270 K/ps)", "defect": "an oxygen vacancy", "series": "Oxygen vacancies in amorphous InGaZnO₄ (cooled at 270 K/ps), from site to site", "method": "Plane-wave PAW DFT in our DFT code, at the one k-point (¼, ¼, ¼) and at the film's own fixed lattice. r²SCAN found the structures, with the middle of a smooth cutoff at 330 eV in the searches and then at 540 eV. HSE06, DD-PBE0 and HISS are single points at those structures, at 510 eV. DD-PBE0 has 1/ε∞ = 0.279 of exact exchange, by the film's calculated ε∞, and HISS is a double range-separated hybrid. An even number of electrons was relaxed without spin, and then tested for a lower magnetic state in r²SCAN, but in the hybrids only at saddles with a narrow gap. \"HSE06, relaxed\" is no single point, but has each structure converged again in HSE06. At each charge DFT relaxed starting structures about the site, and for a full shell that stayed there a learned potential proposed more. The lowest form at the site was taken, which needn't be the lowest in the cell. Where hops were searched, it then settled, step by step, into any lower minimum that it reaches with its electrons kept, either over less than 0.2 eV or, if that minimum is no hop away, by a way no higher than its lowest hop. Values are for the settled form unless they say otherwise. A vacancy lies at that O site of the perfect film which is left over when all O are matched to those by the least movement, so it can move while trapped electrons stay on some of the same metals. An ionised one often settles at another site, and its main level then includes that move. Annealing, which wasn't done, would let an ionised one find lower sites and the glass close up further about it, and so raise its levels. A formation energy has the Fermi level at the conduction edge, counts O from ½O₂ and H from ½H₂ at rest, and has Kumagai and Oba's correction for a charge's images. A level (q/q′) is the Fermi level at which those charges tie. Levels are counted from the same method's conduction edge in the perfect cell, with its atoms at rest, so a negative one is in the gap and a positive one in the band. That edge is at Γ, from a 2×2×2 mesh. Electrons that spread over more than a quarter of the atoms are the band's, and give no value. Atoms' shares and charges, lengths and harmonic wavenumbers are r²SCAN's. A free energy adds the ideal gas and three modes for each atom that comes or goes, and no other change in the film's vibrations or edges. To see whether the glass itself had relaxed, each full shell's form was undone, with any missing O put back in the best of up to 25 holes. A form one hop away wasn't, and may include such a gain. It's the end of one of the lowest few hops, and others may end lower. In, Ga and Zn count as bonded to O within 2.65, 2.35 and 2.5 Å, and to H within 2.45, 2.2 and 2.25. A bond to O is broken or made if it passes that by 0.15 Å on both sides. Coordinates are in Å from the O, the vacant site, the H or the middle of two H.", "film's_making": "The film is modelled by 8 cubic, periodic and stoichiometric cells of 168 atoms, with no surface and no hydrogen of their own. A learned potential cooled each from a melt, at 270 K/ps from 1,900 to 700 K, at no pressure. r²SCAN relaxed the cells to zero pressure, though a cube keeps a shear stress of about 1 GPa, and aged them: it put a vacancy (neutral, and +2) or a proton at each O, or a hydride beside each metal atom, relaxed, undid that and relaxed again, and kept any form that was over 0.04 eV lower with no O–O or metal–metal bond. A wider search can still find lower ones. A sputtered or ALD film isn't made so, and its structure may differ.", "known_errors": "At 34 sites r²SCAN's search was repeated with twice the effort and another seed. Of their 60 forms, 49 kept their energy within 0.05 eV. Seven came out lower, by up to 0.4 eV (about 30% of r²SCAN's gap), and four higher, by up to 0.75. Forms in five compositions were relaxed again in cells eight times as large, in r²SCAN at the lower cutoff and with no new search. Some bare vacancies then gave their electrons to the band, and fell by 0.4 to 1.5 eV (30% of r²SCAN's gap or more), so the small cell can hold forms that a film wouldn't. They were all three neutral ones whose filled level lay within 0.3 eV of the conduction edge, three of 13 from there to 0.7, and seven of nine at +1 within 0.6, but none of 13 deeper forms. With electrons kept at the defect, 39 levels moved by 0.05 eV (root mean square; 4% of that gap), and 81 formation energies by 0.06, but 20 others, in which more than five atoms move over 0.5 Å, by 0.18 (15%). At the same structures, 16 r²SCAN levels differed in VASP by 0.04 eV, and 40 formation energies by 0.07 (root mean squares; 3 and 5% of the gap). From each method's conduction edge, 29 levels lay on average 0.57 eV higher in r²SCAN than in the RPA with G₀W₀'s edge, and 0.40 higher in HSE06 (19 and 14% of G₀W₀'s gap). DD-PBE0's and HISS's differed from the RPA's by 2 and 5% of it (root mean squares), though their gaps are 17% wider. Where the ionised vacancy barely stays at its site, how far it settles depends on the search. ", "lab_check": "We found no measured thermodynamic level or formation energy of this defect in an amorphous film, so those and their trends with composition are unchecked. In crystalline ZnO, each method makes the vacancy deep, with no stable +1 charge, as is observed. Its filled level's depth there was 32% (1.0 eV) less than its absorption peak's energy in HSE06, which misses our bar of 0.8 eV, and 9 to 11% less in DD-PBE0 and HISS. With no bar set, 53 neutral vacancies' filled levels in amorphous InGaZnO₄ were compared with the mean optical depths of states in two sorts of transistor, which were put down to vacancies only by comparison with DFT. On average HSE06's were 17 and 31% too shallow, DD-PBE0's 36 and 13% too deep, and HISS's within 15%. HSE06's gap of amorphous InGaZnO₄ is 21% under measured ones, and DD-PBE0's and HISS's are 8 to 9% over.", "cell": {"atoms": "In24 Ga24 Zn24 O96", "side_Å": 12.96, "film's_density_g/cm³": 5.75}, "site": "cell 8, site 107 (InZn2), an O that was chosen at random, apart from its cell's others, but its defect then led to a lower form of the cell, in which it needn't be a typical one", "that_O_in_the_perfect_film": {"its_metals_(and_how_many_O_each_has)": "Zn at 1.87 Å (4 O), Zn at 1.89 Å (4 O), In at 2.13 Å (5 O)", "Bader_charge_e": -1.27, "electron's_potential_energy_over_the_mean_at_O_eV": 0.63, "atoms_within_3.5_Å_xyz": "O 0.00 0.00 0.00; Zn 0.71 -1.08 1.36; Zn 1.20 1.31 -0.64; In -1.83 -0.91 -0.59; O -0.74 -2.52 -1.33; O 1.41 0.17 2.80; O 2.14 0.63 -2.26; O -2.78 0.80 -1.41; O -0.32 -2.41 2.29; O 0.76 3.25 -0.68; O -3.21 -0.60 1.01; O 0.68 2.63 2.20"}, "cell's_gap_eV": {"r²SCAN": 1.34, "HSE06": 2.41, "DD-PBE0": 3.38, "HISS": 3.33, "HSE06, relaxed": 2.43}, "calculated_static_permittivity_in_the_correction": 12.3, "charges": [{"charge": "+2", "starting_structures": "27, of which 1 went to another place or bonding", "film's_change": {"furthest_move": "O by 1.19 Å", "move_over_0.5_Å": "7 O, 4 Ga, 1 In and 5 Zn", "bonds_broken": "4 Ga–O and 3 Zn–O", "bonds_made": "2 In–O, 3 Ga–O and 4 Zn–O"}, "atoms_within_3.5_Å_xyz": "Zn 0.92 -1.23 2.12; Zn 1.86 1.76 -0.79; O 2.00 0.43 -2.10; O -0.85 -2.63 -1.30; In -2.50 -1.55 -0.87; O -2.98 0.36 -1.48; O -0.51 -2.41 2.30; O 3.00 1.40 0.68; O 0.61 2.58 2.20; O 1.38 0.24 3.18", "formation_energy_eV": {"r²SCAN": 3.23, "HSE06": 3.59, "DD-PBE0": 4.43, "HISS": 4.63, "HSE06, relaxed": 3.66}, "of_which_the_images'_correction_in_r²SCAN_eV": 0.52, "a_lower_form_one_hop_away": {"hop": "the vacancy moves", "barrier_in_r²SCAN_eV": 0.79, "formation_energy_eV": {"r²SCAN": 3.0, "HSE06": 3.23, "DD-PBE0": 4.12, "HISS": 4.41, "HSE06, relaxed": 3.3}}}, {"charge": "+1", "starting_structures": "6, of which 4 gave electrons to the conduction band", "trapped_electrons": {"of_the_highest_filled_level": "Zn with 3 O has 24% (and gains 0.29 e), Zn with 3 O has 24% (and gains 0.29 e)", "closest_of_those_metals": "Zn–Zn at 3.16 Å, against 3.16 in the perfect film"}, "film's_change": {"furthest_move": "O by 0.94 Å", "move_over_0.5_Å": "3 O and 1 In", "bonds_broken": "1 In–O, 1 Ga–O and 1 Zn–O", "bonds_made": "2 In–O, 1 Ga–O and 3 Zn–O"}, "trapped_electrons'_Kohn–Sham_level_eV": {"r²SCAN": -0.61, "HSE06": -1.07, "DD-PBE0": -1.93, "HISS": -1.57, "HSE06, relaxed": -1.11}, "formation_energy_eV": {"r²SCAN": 3.68, "HSE06": 3.7, "DD-PBE0": 4.16, "HISS": 4.42, "HSE06, relaxed": 3.73}, "of_which_the_images'_correction_in_r²SCAN_eV": 0.11}, {"charge": "0", "starting_structures": "28, of which 2 gave electrons to the conduction band", "trapped_electrons": {"of_the_highest_filled_level": "Zn with 3 O has 25% (and gains 0.55 e), Zn with 3 O has 24% (and gains 0.54 e)", "closest_of_those_metals": "Zn–Zn at 2.57 Å, against 3.16 in the perfect film"}, "film's_change": {"furthest_move": "O by 0.93 Å", "move_over_0.5_Å": "2 O and 1 Zn", "bonds_broken": "2 In–O and 1 Ga–O", "bonds_made": "2 In–O, 1 Ga–O and 3 Zn–O"}, "atoms_within_3.5_Å_xyz": "Zn 0.74 -0.87 1.22; Zn 1.22 1.06 -0.41; In -2.11 -1.32 -0.54; O -2.54 0.59 -1.18; O -0.74 -2.60 -1.31; O -0.29 -2.28 2.15; O 2.21 0.68 -2.17; O 1.31 0.23 2.93; O 0.71 3.09 -0.55", "trapped_electrons'_Kohn–Sham_level_eV": {"r²SCAN": -0.61, "HSE06": -1.1, "DD-PBE0": -1.94, "HISS": -1.53, "HSE06, relaxed": -1.16}, "formation_energy_eV": {"r²SCAN": 3.48, "HSE06": 3.33, "DD-PBE0": 3.41, "HISS": 3.84, "HSE06, relaxed": 3.33}, "a_lower_form_one_hop_away": {"hop": "the vacancy moves", "barrier_in_r²SCAN_eV": 1.03, "formation_energy_eV": {"r²SCAN": 3.08, "HSE06": 2.91, "DD-PBE0": 2.96, "HISS": 3.32, "HSE06, relaxed": 2.91}}}], "level_(+2/0)_from_the_conduction_edge_eV": {"r²SCAN": 0.12, "HSE06": -0.13, "DD-PBE0": -0.51, "HISS": -0.4, "HSE06, relaxed": -0.16}, "that_level_with_the_lower_forms_one_hop_away_eV": {"r²SCAN": 0.04, "HSE06": -0.16, "DD-PBE0": -0.58, "HISS": -0.55, "HSE06, relaxed": -0.19}, "stable_charge_at_the_conduction_edge,_before_any_hop": {"r²SCAN": "+2", "HSE06": "0", "DD-PBE0": "0", "HISS": "0", "HSE06, relaxed": "0"}, "those_methods_agree_on_it": false, "levels_with_every_charge_at_the_chosen_site_eV": {"(+2/+1)": {"r²SCAN": 0.45, "HSE06": 0.12, "DD-PBE0": -0.27, "HISS": -0.21, "HSE06, relaxed": 0.07}, "(+1/0)": {"r²SCAN": -0.2, "HSE06": -0.37, "DD-PBE0": -0.75, "HISS": -0.58, "HSE06, relaxed": -0.4}}, "correlation_energy_U_there,_the_second_electron's_level_less_the_first's_eV": {"r²SCAN": -0.65, "HSE06": -0.49, "DD-PBE0": -0.48, "HISS": -0.37, "HSE06, relaxed": -0.47}, "notes": ["Adding this defect and undoing it lowered the cell by 0.44 eV in r²SCAN, so the search began again from the lower cell, in which the chosen O may have moved, and all values are counted from that.", "At charge +2, the film doesn't go back once the defect is undone, but in r²SCAN stays 0.20 eV over where it began."], "note_on_the_runs": "A run of rough relaxations has up to four, with the time of all and the steps of the longest.", "run_times": ["rough r²SCAN relaxations of a search, in our DFT code, 80 runs (167 to 168 atoms): 48 to 735 s each on 8 vCPUs (AMD EPYC, Intel Xeon).", "relaxations with a learned potential, and not DFT, 4 runs (167 atoms): 6 to 7 s each on one shared H100.", "r²SCAN relaxation and single point, in our DFT code, 7 runs (167 to 168 atoms): 193 to 507 s each on 8 vCPUs (AMD EPYC, Intel Xeon).", "single points in HSE06, DD-PBE0, HISS, with the search for lower states, in our DFT code, 4 runs (167 to 168 atoms): 38 to 115 s each on one H200.", "HSE06 relaxation and single point, in our DFT code, 4 runs (167 to 168 atoms): 22 to 67 s each on one H200.", "rough r²SCAN relaxations of a search, in our DFT code, 3 runs (167 atoms): 520 to 1,420 s each on 4 vCPUs (AMD EPYC, Intel Xeon).", "the molecule O₂ in each method, in our DFT code (2 atoms): 69 s on one H200.", "r²SCAN force constants by finite differences, in our DFT code (168 atoms): 225 s on 8 vCPUs (AMD EPYC).", "single points in r²SCAN, HSE06, DD-PBE0, HISS, with the search for lower states, in our DFT code (168 atoms): 137 s on one H200.", "single points in HSE06, with the search for lower states, in our DFT code (168 atoms): 37 s on one H200."]}